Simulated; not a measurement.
{"step": "SiH2Cl2* → SiH2Cl* + Cl*", "covered_by": "W*, 23 in the cell, or 18.5 a nm²", "face": "tetragonal WSi₂(112)", "about": "Part of a network of reactions for the thermal atomic layer deposition of WSi2 on itself. The slab was cut from the crystal at rev-vdW-DF2's lattice (a = 3.226, c = 7.858 Å), and is 8.4 Å thick, with its lowest 57% of atoms held and Si outermost. In rev-vdW-DF2 it had the lowest surface energy of 19 endings of 9 low-index faces that aren't polar, each in its smallest cell, at chemical potentials midway between those of the film's equilibria with its two neighbouring solids. In rev-vdW-DF2's tests of this slab with Cl, CO and an adatom, a finer k-mesh than the energies' moved an energy of adsorption by up to 0.005 eV (0.3%), a wider cell (where the site was the same) by 0.04 eV (2.4%), and more held layers by 0.09 eV (5.5%), where the percentages are of those energies' mean size. Its outer atoms shift off their symmetric places, in patterns that lie within 0.02 eV a cell of one another. The film is taken to be this form of the crystal, though it may grow in another, or be amorphous.", "method": "Plane-wave PAW DFT in our DFT code. rev-vdW-DF2 made the structures and vibrations, from starts that learned potentials proposed, and r²SCAN+rVV10, optB88-vdW and RPBE are single points on those structures. optB88-vdW is close kin to rev-vdW-DF2, so their agreement shows little. RPBE has no dispersion, so it binds large fragments too weakly, to the slab and to each other. A star marks what is adsorbed. Energies are electronic, with no zero-point energy unless they say so. PET-MAD ran with D3 dispersion. The slab is W24Si60, with its lowest 48 atoms held, in a cell of 1.24 nm² by 27.5 Å, with a dipole correction. Its k-mesh is 2×2 shifted for structures and 3×3 for energies, which are extrapolated from a Gaussian smearing of 0.2 eV. Each energy had a search for lower electronic states. rev-vdW-DF2's also tested for a magnet, and the other methods have spin only where it found one. In a bond or a structure the slab's atoms are marked (s) and the layer's (l), and z is from the slab's highest atom under the layer alone. Atoms count as bonded within 1.22 times the sum of their covalent radii plus 0.1 Å, and hollows of different stacking aren't told apart. Wavenumbers are with the slab held still, so by the reduced mass the stretch of a bond to one of its atoms is too low, by up to about half where that atom is much the lighter. The layer is held still too, so the stretch of a heavy atom's bond to one of its light atoms can be several times too low. The layer serves as the surface. Its atoms stay near their places in the lowest arrangement found in which all touch the slab, and none of the slab's moves by over about 1.8 Å. Each energy is taken against that layer alone. Whatever the equation names is added to the whole layer. Whether such a layer would form, or last at a process's temperature, isn't tested here. Each reactant and product is at its lowest found, in a cell of its own with the whole layer.", "the_layer_alone_in_rev-vdW-DF2": {"copies_by_their_bonds": {"W to 1 Si": 8, "W to 5 Si and 2 W": 5, "W to 2 Si": 4, "W to 3 Si and 1 W": 3, "W to 2 Si and 1 W": 2, "W to 5 Si and 1 W": 1}, "contacts_of_bonding_length_between_copies": {"W–W": 73}}, "search": "The learned potential PET-MAD began 18 scans and 40 guesses with the bonds half made, and refined the lowest. DFT tried 3 of its lowest paths, and a lower one may exist. Moves between sites are taken to be faster than the step.", "known_errors": ["Against 15 barriers of small molecules on Ru, Rh, Ir and NiAl, derived from measurements (three are those of functionals that match molecular beams, one of them RPBE), the mean absolute error was 0.41 eV (46% of the mean size) in rev-vdW-DF2, 0.50 (55%) in r²SCAN+rVV10, 0.35 (39%) in optB88-vdW and 0.16 (18%) in RPBE. On average rev-vdW-DF2 put the 7 from the gas 0.56 eV (77%) too low, the 5 splittings on the surface 0.29 eV (31%) too low and the 3 recombinations 0.28 eV (22%) too high. In rev-vdW-DF2, 29 differences between them of over 0.2 eV (0.87 on average) were 58% off, and 86% had the right sign. So rev-vdW-DF2 missed our pass mark (0.2 eV and 25%, with differences under 50% off and 85% right in sign). RPBE met it. Trends between faces are barely tested. No measured case had a halogen, a precursor or a large ligand, or was on Mo or a silicide.", "That check is of clean faces. Among spectators only two values were checked, water's binding among O on Ru and CO's barrier to burning among O on Rh (with 0.44 of a layer, against the measured 0.5), and the mean absolute error was 0.18 eV (20% of the mean size) in rev-vdW-DF2, 0.33 (37%) in r²SCAN+rVV10, 0.18 (21%) in optB88-vdW and 0.27 (30%) in RPBE. These are too few for a pass.", "A lower arrangement may exist. A fragment that is no step's reactant has seldom had such a start.", "Of 161 random states and tops on covered faces, a search twice as long from another seed found one lower by over 0.1 eV for 29 (18%), by 1.12 eV at most, and only a higher one for 25. It found one for 1 of the 2 that had none.", "In 14 random cases with no spin in the narrower cells, VASP's r²SCAN+rVV10 gave the saddles' heights over their two ends within 0.008 eV of this program's on average (1.0% of their mean size), and 0.04 eV at worst."], "outcome": "On the lowest proposed path DFT couldn't converge this step's saddle, so the barrier is only an estimate, which may be too high or too low. The top is no stationary point: DFT relaxed it with its reacting coordinates held where PET-MAD's path was highest, and with springs on any other bond within the adsorbate that was about to part. ", "top_above_the_reactants_eV": {"clean": {"rev-vdW-DF2": 0.48, "r²SCAN+rVV10": 0.58, "optB88-vdW": 0.49, "RPBE": 0.61}}, "top_above_the_free_molecule_eV": {"clean": {"rev-vdW-DF2": 0.1, "r²SCAN+rVV10": 0.19, "optB88-vdW": 0.03, "RPBE": 0.78}}, "top_above_the_products_eV": {"clean": {"rev-vdW-DF2": 1.74, "r²SCAN+rVV10": 1.99, "optB88-vdW": 1.74, "RPBE": 1.85}}, "reaction_energy_eV": {"covered": {"rev-vdW-DF2": -1.18, "r²SCAN+rVV10": -1.26, "optB88-vdW": -1.2, "RPBE": -1.27, "range": "0.09 eV, 7% of their mean size (0.08 eV without RPBE)", "signs": "agree"}, "clean": {"rev-vdW-DF2": -1.27, "r²SCAN+rVV10": -1.41, "optB88-vdW": -1.26, "RPBE": -1.24}}, "in_rev-vdW-DF2": {"apart": {"SiH2Cl2*": "Cl to 1 W (×2); Si to 4 W; H to 1 W (×2)", "Cl*": "Cl to 2 W", "SiH2Cl*": "Si to 2 W; H to 1 W; Cl to 1 W"}, "at_the_top": {"bonds_to_the_slab_Å": {"Cl1–W(l)": [2.36], "Si2–W(l)": [2.43, 2.66, 2.71, 2.8, 3.06], "H3–W(l)": [1.93], "H4–W(l)": [1.87], "Cl5–W(l)": [2.43]}, "own_bonds_Å": {"Cl1–Si2": 2.71, "Si2–H3": 1.73, "Si2–H4": 1.76, "Si2–Cl5": 2.31}, "bader_charge_e": -1.21, "bader_charges_e": {"Cl1": -0.56, "Si2": 0.98, "H3": -0.51, "H4": -0.49, "Cl5": -0.62}, "work_function_eV": {"the_layer_alone": 4.53, "with_it": 4.54}, "wavenumbers_cm-1": "35i 74 100 123 171 233 266 288 331 552 671 806 842 1255 1416", "structure_Å": "Cl1 0.00 0.00 4.71; Si2 1.79 1.55 3.38; H3 3.02 0.46 3.93; H4 0.55 2.73 3.78; Cl5 3.14 3.10 4.44; W(l) -0.39 -0.37 2.41; W(l) 3.19 3.43 2.03; W(l) 3.88 0.08 2.24; W(l) 0.19 3.17 2.00; W(l) 1.47 0.85 1.07"}}, "notes": ["SiH2Cl2* is bound differently on the clean face (no bond to the slab), so the two faces' values are of unlike states.", "Past the top further bonds part, to give 2 Cl* + 2 H* + Si*, so the path doesn't end at the equation's products."], "doubts": ["Some of these results are doubtful; see the notes after them."], "notes_on_the_results": {"doubts": ["SiH2Cl2* moves distant atoms of the slab or the layer by up to 0.51 Å, so its energy may include a change of the face itself.", "In rev-vdW-DF2 1 of 3 starts of SiH2Cl2* didn't stay as they were. The lowest of those became 2 Cl* + 2 H* + Si*, 2.38 eV below the given state, which may be short-lived.", "On PET-MAD 87 of 112 starts of SiH2Cl2* broke up, so it may split as it lands. Its state is only the lowest that stayed whole.", "In rev-vdW-DF2 2 of 5 starts of SiH2Cl* didn't stay as they were. The lowest of those became Cl* + 2 H* + Si*, 2.15 eV below the given state, which may be short-lived.", "The layer itself may not last. In rev-vdW-DF2 a structure of it in which a copy rose out of contact with the slab lay 0.14 eV lower, and was set aside."]}, "run_times": ["a search for a fragment's layers with the learned potential PET-MAD (112 atoms): 5,081 s on 16 vCPUs (AMD EPYC).", "anneals by molecular dynamics, and relaxations with a learned potential, and not DFT (107 atoms): 39 s on one shared H100.", "relaxations with a learned potential, and not DFT (107 atoms): 2 s on one shared H100.", "rev-vdW-DF2 relaxation of a slab in our DFT code, 5 runs (107 atoms): 163 to 256 s each on 16 vCPUs (AMD EPYC, Intel Xeon).", "rev-vdW-DF2 single point on a slab in our DFT code, with a search for lower electronic states, 4 runs (107 to 112 atoms): 27 to 498 s each on 16 vCPUs (AMD EPYC).", "a search for a fragment's poses with the learned potential PET-MAD (112 atoms): 2,077 s on 16 vCPUs (Intel Xeon).", "a search for a step's saddles with the learned potential PET-MAD (112 atoms): 834 s on 16 vCPUs (Intel Xeon).", "rev-vdW-DF2 search for a saddle and its ends in our DFT code, with the learned potential PET-MAD choosing the steps (112 atoms): 6,794 s on 16 vCPUs (Intel Xeon).", "r²SCAN+rVV10 single point on a slab in our DFT code, with a search for lower electronic states, 2 runs (107 to 112 atoms): 222 to 396 s each on 16 vCPUs (Intel Xeon).", "optB88-vdW single point on a slab in our DFT code, with a search for lower electronic states, 2 runs (107 to 112 atoms): 53 to 155 s each on 16 vCPUs (AMD EPYC, Intel Xeon).", "RPBE single point on a slab in our DFT code, with a search for lower electronic states, 2 runs (107 to 112 atoms): 47 to 147 s each on 16 vCPUs (AMD EPYC, Intel Xeon).", "rev-vdW-DF2 force constants of an adsorbate by finite differences in our DFT code (112 atoms): 798 s on 16 vCPUs (Intel Xeon)."]}